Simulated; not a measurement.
{"formula": "YMnPt6", "space_group": "P4/mmm", "property": "Bader charges", "method": {"name": "r²SCAN, with Bader's analysis of the density", "program": "our DFT code", "known_error": "In our tests on over 100 crystals, our DFT code's and VASP's mean charges of an element differed by 0.01 e in the median, and by about 0.3 e at most, in perchlorates, where our DFT code's match a calculation with all the electrons."}, "notes": ["Sites are numbered by element in the order of the structure's list, and are given only where an element's atoms differ by 0.05 e or more.", "A Bader charge is not an oxidation state: in a salt it's usually smaller, and in an alloy it also counts how the atoms share the space.", "Our own script averages the atoms' charges, and gives any maximum of the density on a bond between two like atoms of a non-metal or metalloid to those atoms.", "Electrons between the atoms, as in an electride, count as an atom's unless the density has a maximum there.", "The values leave out spin–orbit coupling.", "The remaining notes are on the crystal's structure and ground state.", "r²SCAN can give a metal moments that are too large, or that the real one lacks, and can choose the wrong order."], "caution": "The crystal's structure or ground state is in some doubt; see the notes after the results.", "structure": {"cell": {"a": 4.011, "c": 8.011}, "sites": [["Y", "1a", 0, 0, 0], ["Mn", "1b", 0, 0, 0.5], ["Pt", "1c", 0.5, 0.5, 0], ["Pt", "1d", 0.5, 0.5, 0.5], ["Pt", "4i", 0, 0.5, 0.2639]], "relaxed_in": "r²SCAN", "starting_structure": "a calculated one from the Alexandria database"}, "values": {"mean_charges_e": {"Y": 1.8, "Mn": 1.12, "Pt": -0.49}, "charges_of_unlike_sites_e": {"Pt1": -0.64, "Pt2": -0.33, "Pt3": -0.49}, "mean_basin_volumes_Å3": {"Y": 12.0, "Mn": 9.8, "Pt": 17.9}}, "ground_state": {"method": "r²SCAN", "program": "our DFT code", "energy_above_hull_meV_per_atom": 24, "magnetic_order": "ferromagnetic", "kind_of_order_is_decided_in_this_method": false}, "notes_on_the_results": {"notes": ["The remaining notes are on the crystal's structure and ground state.", "The magnetic order is undecided, since the lowest states are too close to rank with confidence."]}, "run_times": {"this_property": ["Our DFT code, r²SCAN single point with Bader charges (8 atoms, 800 k-points, spin-polarised): 80 s on 4 vCPUs (AMD EPYC)."]}}